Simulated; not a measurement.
{"formula": "Tl2CdSnSe4", "space_group": "I-42m", "property": "orbital make-up of the electronic states", "method": {"name": "r²SCAN+rVV10, with Löwdin's projections of the states", "program": "our DFT code", "known_error": "In our tests on 61 crystals, our DFT code and VASP agreed within 0.05 eV on a centre and 1 point on a share nine times in ten, but another choice of orbitals often changes a share by 10 to 60% of itself, and typically moves a centre by 0.1 eV, or by 0.3 for an early metal's d and 0.7 for a metal's p."}, "notes": ["Our DFT code projects the states on free atoms' orbitals, made orthogonal by Löwdin's method, and our own script averages over energy, so counts and shares are approximate.", "A shell's centre is the mean energy of the middle 80% of its filled states, over all its element's atoms, and its marks are the means around their 10% and 90% points. Its count includes its share of the bonds, so a formally empty shell has one too.", "In our tests against measurement (in arXiv:1505.05245 and arXiv:2007.11150), r²SCAN put the d states of Zn and Cd 1.6 to 3.2 eV too high.", "Energies are from the valence-band top, and states are counted down to −17 eV. A shell may have gaps between its marks, so its centre is a mean and needn't be a level. Weight in a distant band can pull a mark far out, and the centre too.", "The shares of the highest filled and the lowest empty state are means over any states that are degenerate with them. Those within 0.3 eV can differ, since a flatter band nearby can outweigh that state.", "The rest of the states lies in shells that aren't named, such as most elements' outer s, or in no orbital, as between the atoms. Most metals' empty p shells aren't projected on, so their neighbours' counts and shares take in part of that weight.", "These states are calculated without spin–orbit coupling, which would split Se 4p, Sn 5p and Tl 6p.", "The remaining notes are on the crystal's structure and ground state.", "Without spin–orbit coupling, a narrow gap in r²SCAN+rVV10 of a compound of Sb, Te, Hg or Tl can be too wide as well as too narrow.", "With spin–orbit coupling a gap in r²SCAN+rVV10 is usually too narrow, so it needn't be nearer the real one than the gap without."], "values": {"filled_shells": {"Tl 6s": {"electrons_per_atom": 1.9, "centre_eV": -4.7, "lower_mark_eV": -6.4, "upper_mark_eV": -1.2}, "Tl 6p": {"electrons_per_atom": 1.0, "centre_eV": null, "lower_mark_eV": null, "upper_mark_eV": -1.6}, "Cd 4d": {"electrons_per_atom": 10.0, "centre_eV": -8.49, "lower_mark_eV": -8.6, "upper_mark_eV": -8.3}, "Sn 5s": {"electrons_per_atom": 1.3, "centre_eV": -8.26, "lower_mark_eV": -13.7, "upper_mark_eV": -6.4}, "Sn 5p": {"electrons_per_atom": 2.1, "centre_eV": null, "lower_mark_eV": null, "upper_mark_eV": -2.5}, "Se 4p": {"electrons_per_atom": 4.6, "centre_eV": -2.39, "lower_mark_eV": -5.4, "upper_mark_eV": -1.1}}, "shares_within_0.3_eV_of_the_valence_band_top_percent": {"Se 4p": 70, "Tl 6s": 27, "Tl 6p": 1, "the rest": 2}, "shares_within_0.3_eV_of_the_conduction_band_bottom_percent": {"Tl 6p": 63, "Se 4p": 13, "Sn 5s": 6, "Sn 5p": 3, "the rest": 14}, "shares_of_the_highest_filled_state_percent": {"Se 4p": 70, "Tl 6s": 28, "the rest": 1}, "shares_of_the_lowest_empty_state_percent": {"Tl 6p": 80, "Sn 5p": 4, "Se 4p": 1, "the rest": 15}}, "structure": {"cell": {"a": 8.045, "c": 6.885}, "sites": [["Tl", "4c", 0, 0.5, 0], ["Cd", "2a", 0, 0, 0], ["Sn", "2b", 0, 0, 0.5], ["Se", "8i", 0.1739, 0.1739, 0.2655]], "relaxed_in": "r²SCAN+rVV10", "starting_structure": "a calculated one, made by putting other elements into a structure from the Materials Project or the Crystallography Open Database and relaxing it with the learned potential PET-OMat"}, "ground_state": {"method": "r²SCAN+rVV10", "program": "our DFT code", "energy_above_hull_meV_per_atom": 0, "magnetic_order": "none"}, "notes_on_the_results": {"notes": ["Part of Tl 6p lies far down, among the s bands, which pull its lower mark down to −13.1 eV, and can pull its centre too, which comes out at −4.72 eV, so neither is given as a value.", "Part of Sn 5p lies far down, among the s bands, which pull its lower mark down to −12.9 eV, and can pull its centre too, which comes out at −5.56 eV, so neither is given as a value."]}, "run_times": {"this_property": ["Our DFT code, r²SCAN+rVV10 single point with density of states (8 atoms, 6×6×6 k-mesh, 11×11×11 k-mesh for the density of states): 37 s on 16 vCPUs (Intel Xeon)."]}}